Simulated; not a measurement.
{"formula": "ZnFe2O4", "space_group": "Fd-3m", "property": "the electronic and static permittivities, Born charges and optical vibrations at Γ", "method": {"name": "the dielectric response, starting from the crystal as relaxed in BLYP", "program": "our DFT code", "run_in": "BLYP", "as_run": ["Our DFT code calculated the response to a field and the vibrations at Γ by perturbation theory in BLYP, for the relaxed crystal, in its magnetic order and averaged over that order's domains."], "by_quantity": ["birefringence: BLYP, of the electrons alone, at long wavelengths; in size", "refractive index: BLYP, of the electrons alone, at long wavelengths"], "in_general": "Perturbation theory gives the electronic permittivity and, except in most magnets, the Born charges. Where it can't take the ground state's functional, another stands in. Harmonic vibrations give the ions' part. Against measurements, r²SCAN's electronic permittivity was typically 5% off (HSE06's 2%), at worst 31% high or 66% low, and the top frequency 3%. Across 120 crystals, r²SCAN's static permittivity was typically 4% off below 20, and 21% above. Our DFT code gives the electrons' response and force constants. A repeat uses VASP. Our own scripts take slopes where runs give only forces or Berry phases, impose symmetry and sum rules, find the modes, and apply Gonze and Lee's formulas.", "caveats": ["In our tests r²SCAN's ε∞ was 7% above measurement in GaAs, but 29% in Cu₂O, whose band edge has d states."]}, "notes": ["Our DFT code calculated the response to a field and the vibrations at Γ by perturbation theory in BLYP, for the relaxed crystal, in its magnetic order and averaged over that order's domains."], "caution": "Some of these results are doubtful; see the notes after them.", "values": {"electronic_permittivity": 16.3, "static_permittivity": 47.2, "refractive_index": 4.038, "birefringence": 0, "lowest_optical_vibration_at_Γ_in_cm⁻¹": 81, "highest_vibration_at_Γ_without_the_longitudinal_shift_in_cm⁻¹": 575, "highest_vibration_at_Γ_with_the_longitudinal_shift_in_cm⁻¹": 575}, "structure": {"origin_choice": 2, "cell": {"a": 8.582}, "sites": [["Zn", "8a", 0.125, 0.125, 0.125], ["Fe", "16d", 0.5, 0.5, 0.5], ["O", "32e", 0.261, 0.261, 0.261]], "relaxed_in": "BLYP", "starting_structure": "a measured one from the Crystallography Open Database"}, "notes_on_the_results": {"notes": ["Electronic permittivity ε∞, with the ions held: 16.30. Well below the gap and above the vibrations, the mean gives a refractive index of 4.038. In BLYP, whose gaps are usually too narrow, the least direct gap is only 0.33 eV, so the index and the figures that follow from it may be too large. In our tests r²SCAN's ε∞ was 7% above measurement in GaAs, but 29% in Cu₂O, whose band edge has d states.", "Born charges in e, as means over directions: Zn +2.73, Fe +4.56 (principal values +3.57, +3.57 and +6.54), O −2.96.", "Static permittivity, with the ions free and the cell held: 47.2. Of the 30.9 that the ions add to the mean, 27.6 comes from the vibration at 246 cm⁻¹ (kinetic energy 60% O, 26% Fe and 14% Zn). The lowest vibration that adds 0.1 or more is at 141 cm⁻¹ (47% Fe and 46% Zn), and adds 0.64. The polar vibrations' mean frequency, weighted by what each adds and taken over inverse squares, is 245 cm⁻¹.", "Optical vibrations at Γ, without the longitudinal shift, in cm⁻¹: 81 (×3), 141* (×3), 158 (×3), 168 (×2), 235 (×3), 246* (×3), 290 (×2), 295* (×3), 298 (×3), 338 (×3), 353, 428 (×2), 443* (×3), 471 (×3), 564, 575. Those marked * are infrared-active. The lowest one's kinetic energy is 99% Fe, and the highest one's 100% O. With the field that a long polar wave brings, the polar vibrations reach 462 cm⁻¹ at most, so the highest frequency is still the 575 of one that isn't polar."], "on_the_method": {"caveats": ["In BLYP, whose gaps are usually too narrow, the least direct gap is only 0.33 eV, so the index and the figures that follow from it may be too large."]}}, "run_times": {"this_calculation": ["Our DFT code, BLYP DFPT Γ-point phonons, permittivity and Born charges with their ground state (28 atoms, 108 k-points, 384-point k-mesh for the field's response in a reduced basis, spin-polarised): 16 min on 32 vCPUs (AMD EPYC)."]}}